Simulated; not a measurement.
{"formula": "Rb2OsI2Br4", "space_group": "Fmmm", "property": "magnetic ground state among collinear orders", "method": {"name": "r²SCAN+rVV10", "program": "dft", "known_error": "On insulators without a U in our tests, it told rightly whether a magnet has a net moment or is an antiferromagnet in 124 of 135, missed measured ordered moments by 0.4 μB on average, and gave an order to 9 of 22 that really have none. Its competing phases and elements may have used any of our builds. Put on one zero, their energies agreed within 0.13 meV per atom in nine of ten, but about one magnetic run in fifty ended in another state."}, "notes": ["The moments are spins alone, and a site's is that within a sphere whose radius is about 0.4 of its atom's shortest bond. That holds only a third to three quarters of a 4d or 5d ion's spin.", "A label such as Br1 counts that element's sites, in the structure's order.", "The values with spin–orbit coupling rest on a further run, with no atom moved and the spins started along c. All the others leave it out.", "Without a U, the gap in r²SCAN+rVV10 of a compound with moments on an open d shell can be several times too narrow.", "The magnetic orders were compared without spin–orbit coupling, which is strong on Os, and can change which is lowest."], "caution": "Some of these results are doubtful; see the notes after them.", "structure": {"cell": {"a": 10.156, "b": 10.909, "c": 10.98}, "sites": [["Rb", "8f", 0.25, 0.25, 0.25], ["Os", "4a", 0, 0, 0], ["I", "8h", 0, 0.2476, 0], ["Br", "8g", 0.2426, 0, 0], ["Br", "8i", 0, 0, 0.2296]], "relaxed_in": "r²SCAN+rVV10", "starting_structure": "a calculated one from the Alexandria database"}, "values": {"magnetic_order": "antiferromagnetic", "kind_of_order_is_decided_in_this_method": true, "net_moment_μB_per_formula_unit": 0.0, "site_moments_μB": {"Os": [1.24, -1.24], "Br1": [0.07, -0.07]}, "with_spin_orbit": {"sizes_of_spin_moments_μB": {"Os": 1.12}}, "without_it_on_the_same_k_points": {"sizes_of_spin_moments_μB": {"Os": 1.24}}, "list_of_orders": [{"order": "spins opposed in half of the Os–Os pairs at 7.52 Å and half at 7.53 Å", "energy_meV_per_magnetic_atom": -24}, {"order": "parallel spins", "energy_meV_per_magnetic_atom": 0}, {"order": "the ground state's order (spins opposed in all of the Os–Os pairs at 7.52 Å and half at 7.53 Å)", "energy_meV_per_magnetic_atom": 8.4}, {"order": "spins opposed in none of the Os–Os pairs at 7.52 Å and all at 7.53 Å", "energy_meV_per_magnetic_atom": 54}]}, "ground_state": {"method": "r²SCAN+rVV10", "program": "dft", "energy_above_hull_meV_per_atom": 30}, "notes_on_the_results": {"notes": ["By their coarse meshes of k-points, the list's energies can be several meV off.", "The crystal's relaxation began in space group I4/mmm with 9 atoms in the primitive cell, and didn't keep that symmetry.", "Spins are opposed in all of the Os–Os pairs at 7.45 Å and in all at 7.48 Å. The spins form alternating (100) layers, 5.1 Å apart. In the usual tetragonal axes of the undistorted crystal, they are (110) layers. With its spins parallel, the net moment is 2.00 μB per formula unit, which counts the spin outside the spheres too.", "This is the lowest state found from seven collinear starts. The list's distances and energies, per Os, are from rougher runs with fewer k-points, on the structure to which parallel spins first relaxed. With the two compared states relaxed and with the full k-points, this state lies 8.7 meV per Os below parallel spins. The order that is lowest in the list ends 4.3 meV per Os above this one. The list leaves out the state without moments, which lies at +433.", "This order ends lower than in the list, after a relaxation that strains the crystal by up to 4.6% and shifts atoms by up to 0.09 Å.", "The starting structure's symmetry leaves electrons in a partly filled degenerate level, which this order's lower symmetry splits. Parallel spins weren't found with the same distortion, so the small difference between the two may hold more than a coupling of the spins.", "By the formula's charges, its Os has four 5d electrons, and in an octahedron spin–orbit coupling usually leaves such an ion with no moment (J = 0). So the real crystal may well have no moments on Os, and no order of them. In our tests K₂OsBr₆ and Ba₂YIrO₆ kept their moments even with the coupling, though both are really non-magnetic (Warzanowski et al., doi:10.1103/PhysRevB.108.125120, 2023; and Hammerath et al., arXiv:1707.06027, 2017)."]}}